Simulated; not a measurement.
{"formula": "AgClO4·H2O", "space_group": "Pbca", "property": "band gap", "method": {"name": "HSE06, without phonons or spin–orbit coupling, but for the values that name the coupling", "program": "dft", "known_error": "In our tests on crystals other than halides to which it gave 4 to 6 eV, HSE06 missed 14 measured band gaps by 0.4 eV on average, nearly always too narrow, and 28 edges of absorption by as much, either way."}, "values": {"band_gap_eV": 4.96, "gap_type": "direct", "valence_top_at": "Γ", "conduction_bottom_at": "Γ", "least_direct_gap_eV": 4.96, "band_gap_with_spin_orbit_eV": 4.9}, "structure": {"cell": {"a": 7.435, "b": 13.096, "c": 8.24}, "sites": [["Ag", "8c", 0.1173, 0.1589, 0.2407], ["H", "8c", 0.1453, 0.6331, 0.5163], ["H", "8c", 0.1561, 0.5298, 0.4232], ["Cl", "8c", 0.1043, 0.6282, 0.8715], ["O", "8c", 0.0099, 0.1923, 0.5286], ["O", "8c", 0.011, 0.5375, 0.8206], ["O", "8c", 0.1386, 0.6029, 0.4083], ["O", "8c", 0.1583, 0.6875, 0.7291], ["O", "8c", 0.2354, 0.1009, 0.9637]], "relaxed_in": "r²SCAN+rVV10", "starting_structure": "a measured one from the Crystallography Open Database"}, "ground_state": {"method": "r²SCAN+rVV10", "program": "dft", "energy_above_hull_meV_per_atom": 112, "band_gap_eV": 3.42, "magnetic_order": "none"}, "notes_on_the_results": {"notes": ["The gap with spin–orbit coupling is HSE06's, less the 0.06 eV that the coupling takes from the gap in r²SCAN on this structure.", "The remaining notes are on the crystal's structure and ground state.", "Its volume ends 7% smaller than in the measured structure from which it began. The calculation leaves out thermal and zero-point expansion."]}, "run_times": {"this_property": ["HSE06 single point with band energies (72 atoms, 8 k-points, bands at 4 k-points): 63 s on 32 vCPUs (Intel Xeon).", "r²SCAN single point, 2 runs (72 atoms): 7 s (18 k-points) and 22 s (48 k-points) on 16 vCPUs.", "r²SCAN single point with band energies, 2 runs (72 atoms, 18 k-points): 16 s (bands at 5 k-points) and 58 s (bands at 60 k-points) on 16 vCPUs (Intel Xeon).", "r²SCAN+SOC single point with band energies (72 atoms, 18 k-points, with a search for the band edges over many further k-points): 2.6 min on 16 vCPUs (Intel Xeon).", "Together these used 1.7 vCPU-hours.", "Of these, the runs added for a study of the band edges with spin–orbit coupling (methods run: r²SCAN, r²SCAN+SOC) used 70 vCPU-minutes.", "A calculation may also rest on runs that weren't added for it."]}}